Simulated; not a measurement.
{"material": "amorphous Nb₆₆Ti₂₁Ta₁₃ oxide", "nominal_atomic_percent": {"Nb": 19.44, "O": 70.54, "Ta": 3.83, "Ti": 6.19}, "how_its_cells_were_made": "The learned potential PET-MAD-S 1.6 cooled 6 melts of about 101 atoms (starting temperature 3300 to 3700 K) at 74 to 81 K/ps, with its pressure corrected to DFT's, to 45% of their starting temperature, and then to 300 K in a few ps. VASP, in r²SCAN+rVV10 without spin, then relaxed each glass's atoms and volume at 0 K. Springs kept the hot anions from pairing. So fast a quench leaves more disorder than a real glass has, and the composition may really crystallise or unmix.", "cell": "Number 6 of 6. One cell's values scatter about the glass's.", "atoms_in_the_cell": {"Nb": 20, "O": 72, "Ta": 4, "Ti": 6}, "structure": {"method": "A learned potential's quench, last relaxed in r²SCAN+rVV10 by our DFT code.", "cubic_cell_side_angstrom": 11.103, "positions_angstrom": {"Nb": [[3.01, 7.44, 2.2], [1.89, 5.01, 10.78], [3.72, 0.1, 8.54], [3.62, 7.63, 9.2], [9.12, 8.24, 8.97], [5.31, 5.23, 1.99], [10.02, 7.37, 6.31], [8.87, 5.02, 3.6], [2.56, 6.75, 5.79], [10.19, 4.75, 9.01], [4.82, 10.04, 0.75], [10.53, 7.06, 0.94], [7.9, 1.69, 5.0], [6.7, 6.99, 10.41], [9.97, 10.81, 7.34], [7.59, 2.95, 9.73], [10.6, 10.42, 2.69], [6.08, 6.97, 4.67], [0.6, 2.82, 2.29], [7.1, 0.84, 1.6]], "O": [[10.39, 6.42, 8.17], [2.16, 4.95, 5.54], [4.97, 6.97, 2.91], [3.06, 6.78, 7.64], [9.91, 8.63, 2.01], [1.47, 4.31, 1.34], [4.48, 6.46, 5.38], [10.5, 8.89, 7.8], [7.25, 2.23, 0.39], [9.23, 3.71, 10.32], [6.76, 0.12, 4.8], [6.16, 8.58, 5.69], [6.93, 5.38, 3.18], [7.4, 7.85, 0.91], [9.07, 10.26, 9.17], [3.58, 5.87, 1.21], [8.39, 7.47, 7.31], [0.31, 2.1, 0.45], [2.9, 8.83, 5.61], [10.84, 1.17, 2.85], [1.96, 2.88, 3.65], [0.93, 3.92, 9.48], [3.52, 9.23, 2.03], [2.76, 3.26, 7.56], [8.3, 6.36, 9.79], [2.39, 7.02, 3.81], [5.43, 10.45, 8.29], [9.35, 0.87, 5.78], [8.35, 3.66, 4.91], [8.55, 10.8, 1.26], [7.95, 10.24, 7.06], [6.25, 5.43, 0.44], [3.04, 9.35, 8.88], [2.45, 1.64, 1.59], [0.78, 7.29, 6.09], [1.19, 7.29, 1.48], [7.09, 5.81, 5.7], [3.06, 0.31, 4.01], [9.36, 5.96, 1.95], [7.67, 1.88, 3.04], [6.01, 3.82, 9.62], [1.87, 1.07, 9.3], [4.53, 1.77, 8.89], [6.31, 10.0, 2.09], [4.82, 8.41, 10.92], [1.18, 2.09, 6.14], [10.61, 1.15, 8.25], [5.33, 4.31, 7.2], [11.01, 5.71, 10.71], [7.23, 8.69, 9.48], [8.18, 4.17, 8.05], [10.27, 3.82, 3.01], [4.14, 2.58, 4.86], [10.71, 3.69, 7.54], [6.8, 2.32, 6.32], [9.56, 8.95, 5.47], [7.57, 1.32, 8.86], [0.54, 10.58, 6.41], [3.42, 4.27, 10.05], [3.14, 0.24, 6.81], [7.55, 8.15, 3.73], [6.27, 10.88, 10.8], [2.33, 6.86, 10.26], [5.31, 6.71, 9.12], [8.88, 10.33, 3.62], [10.13, 8.14, 10.57], [5.05, 0.94, 2.03], [4.66, 3.57, 2.4], [0.6, 10.51, 0.92], [3.48, 11.01, 10.91], [0.8, 9.9, 3.84], [9.67, 6.14, 4.79]], "Ta": [[3.74, 1.85, 3.12], [1.59, 0.76, 0.11], [7.68, 9.65, 5.24], [2.1, 10.42, 5.36]], "Ti": [[2.58, 3.17, 5.66], [4.4, 3.55, 8.6], [0.93, 2.44, 7.93], [7.04, 4.17, 6.63], [7.97, 9.04, 2.12], [7.1, 10.62, 9.08]]}}, "density": {"method": "The volume that VASP's r²SCAN+rVV10 gave after the learned potential's quench.", "known_error": "It was 4% from the measured density (root mean square) in 45 oxide glasses and dense films.", "g_per_cm3": 4.88}, "thermal_conductivity": {"method": "Calculated by the harmonic theory of Allen and Feldman, in r²SCAN+rVV10 without spin, by our plane-wave PAW DFT code. That relaxed the cell's atoms again at its volume, to 0.003 eV/Å, and found its force constants by perturbation theory, at 500 eV and Γ. They were interpolated to 4×4×4 wavevectors, with the long-ranged forces of the Born charges. A mode's diffusivity sums its couplings to the others by the heat flux, and we gave that sum's delta function a Gaussian's standard deviation of 1.1 meV, which is four spacings of the lower half of the modes. The modes have Bose–Einstein statistics, and the structure is frozen at every temperature. Anharmonicity, the long free paths of sound waves, any electrons' heat and a film's interfaces are left out.", "known_error": "It usually reads low, and it failed its check on films. For about 55 bulk oxide glasses at room temperature, it gave a median 0.8 of the measured value, and 0.65 to 1.1 for eight in ten. About a quarter of those were measured as diffusivities, which we multiplied by our own heat capacities. For 19 oxide and nitride films the median was 0.8 too, but that range was 0.5 to 1.6, and it predicted the changes between one laboratory's films no better than assuming none. In–Zn and In–Ga–Zn oxides read 0.45 to 0.75, and no oxide of Hf or Zr could be checked. Other temperatures are nearly unchecked, and the cold values can be much lower still, as Si₃N₄'s was at 100 K.", "at_300_k_w_per_m_k": 0.884, "along_x_y_and_z_at_300_k_w_per_m_k": [0.874, 0.912, 0.866], "by_temperature_w_per_m_k": {"100 K": 0.452, "150 K": 0.622, "200 K": 0.74, "250 K": 0.824, "300 K": 0.884, "400 K": 0.962, "500 K": 1.01, "600 K": 1.03}}, "dielectric_response": {"method": "Perturbation theory in r²SCAN+rVV10 by our DFT code, on a shifted 2×2×2 mesh, with the ions' part from the harmonic modes at Γ. One soft mode can dominate that part in a cell.", "known_error": "These weren't themselves checked against measurements. In 356 oxide cells both constants were a median 2% above those of a method in VASP, whose static constant erred by about 25% against measured oxides. That one was 1.6 to 1.8 times too high for five of nine films with much La or Zr, and only 0.4 to 0.6 of the four highest measured constants, those of Nb₂O₅, SrTa₂O₆, LaLuO₃ and a bismuth borate.", "electronic_dielectric_constant": 4.95, "static_dielectric_constant": 29.6, "mean_born_charges_e": {"Nb": 6.61, "O": -2.65, "Ta": 6.49, "Ti": 5.48}}, "run_times": ["r²SCAN+rVV10 relaxation, perturbation theory with a field and Allen–Feldman sums in our DFT code (102 atoms): 601 s on 16 vCPUs (AMD EPYC)."]}